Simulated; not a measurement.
{"formula": "C5H10N7NaO2", "space_group": "P-1", "property": "relaxed structure and formation energy", "method": {"name": "r²SCAN+rVV10", "program": "dft", "known_error": "On molecular and organic crystals with hydrogen in our tests, none with a Hubbard U, it put 14 formation energies 0.1 eV per atom below their measured enthalpies, and made volumes 5% too small, on average. Its competing phases and elements may have used any of our builds. Put on one zero, their energies agreed within 0.13 meV per atom in nine of ten, but about one magnetic run in fifty ended in another state."}, "notes": ["The hull is built from a list of measured and predicted phases of these elements, in the same method. Most of those were relaxed by a learned potential and then loosely by DFT, which in a few left the potential's cell as it was.", "The formation energy leaves out zero-point energy, which matters with so much hydrogen.", "An organic compound can lie far above the hull and still keep, since its bonds change only over high barriers.", "The groups are judged by their atoms' distances, and leave out bonds to metals.", "A label such as C1 counts that element's sites, in the structure's order.", "The formation energy is relative to bcc Na, graphite, O₂ molecules, N₂ molecules and H₂ molecules.", "Our list of phases has no other structure of this formula, so none was compared.", "The gap in r²SCAN+rVV10 is typically 20 to 30% too narrow, by our tests."], "values": {"formation_energy_eV_per_atom": -0.308, "energy_above_hull_meV_per_atom": 188, "cohesive_energy_eV_per_atom": 4.4, "band_gap_eV": 5.34, "gap_is_direct": false, "least_direct_gap_eV": 5.37, "density_g_per_cm3": 1.63, "volume_Å3_per_atom": 9.07, "magnetic_order": "none", "covalent_groups_of_non_metals_per_formula_unit": {"C5H6N7": 1, "H2O": 2}, "dimensions_of_bonding": 1, "is_polar": false, "nearest_neighbours_Å": {"O–H": 0.98, "C–H": 1.08, "N–N": 1.31, "C–N": 1.32, "Na–O": 2.28}, "neighbours": {"Na": "3 O (1 at 2.28, 1 at 2.37 and 1 at 2.38 Å) and 2 N at 2.42 and 2.45 Å", "C1": "2 H at 1.09 Å (109° apart), 1 N at 1.45 Å and 1 C at 1.52 Å (N–C–C 110°)", "C2 and C3": "1 H at 1.08 Å and 2 N at 1.32 to 1.35 Å (N–C–N 110 to 114°)", "C4": "2 N at 1.34 Å (111° apart) and 1 C at 1.49 Å", "C5": "2 H at 1.09 and 1.10 Å (107° apart) and 2 C at 1.49 and 1.52 Å (C–C–C 113°)", "O1": "2 H at 0.98 and 0.99 Å (106° apart) and 1 Na at 2.28 Å", "O2": "2 H at 0.98 and 0.99 Å (105° apart) and 2 Na at 2.37 and 2.38 Å (Na–O–Na 90°)", "N1": "2 C at 1.34 and 1.45 Å and 1 N at 1.35 Å", "N2, N4 and N6": "1 C at 1.32 to 1.34 Å and 1 N at 1.34 to 1.35 Å (C–N–N 103 to 105°)", "N3": "2 C at 1.33 and 1.35 Å (103° apart) and 1 Na at 2.42 Å", "N5": "2 N at 1.31 and 1.34 Å (109° apart) and 1 Na at 2.45 Å", "N7": "2 N at 1.31 and 1.34 Å (110° apart)", "H1, H4, H6 and H8": "1 O at 0.98 to 0.99 Å, facing 1 N at 1.80 to 1.90 Å (O–H···N 164 to 173°)", "H2, H3, H5, H7, H9 and H10": "1 C at 1.08 to 1.10 Å"}, "shortest_distances_of_other_pairs_Å": {"Na–Na": 3.35}, "lowest_mixture_of_other_formulas": [{"formula": "C3H6N6", "space_group": "P2_1/c", "share_of_atoms": 0.4, "formation_energy_eV_per_atom": -0.23}, {"formula": "NH4CH2O2N", "space_group": "Ibam", "share_of_atoms": 0.22, "formation_energy_eV_per_atom": -0.731, "structure_is_from": "the Materials Project"}, {"formula": "NH3", "space_group": "P2_13", "share_of_atoms": 0.16, "formation_energy_eV_per_atom": -0.365, "structure_is_from": "the Materials Project"}, {"formula": "NaCON", "space_group": "R-3c", "share_of_atoms": 0.16, "formation_energy_eV_per_atom": -1.156, "structure_is_from": "our own calculations"}, {"formula": "C", "share_of_atoms": 0.06}], "energy_above_that_mixture_meV_per_atom": 188}, "measured": ["Measured at 178 K: a = 7.043 Å, b = 8.286 Å, c = 8.512 Å, α = 91.35°, β = 91.46° and γ = 105.27° (Drab et al., Chemical Communications, 2010; COD 7105608). The relaxed volume is 5.3% smaller. In the measured cell, the relaxed fractional coordinates put every atom but H within 0.06 Å of its measured place, and every H within 0.23 Å. A measured place of H is often rough, above all where it was found with X-rays, which hardly see H and put it too near the atom that it is bonded to.", "Measured: volume 9.58 Å³/atom (178 K, diffraction)."], "structure": {"cell": {"a": 6.919, "b": 8.124, "c": 8.423, "alpha": 92.73, "beta": 91.83, "gamma": 106.25}, "sites": [["Na", "2i", 0.1352, 0.0807, 0.1683], ["C", "2i", 0.1984, 0.5624, 0.6797], ["C", "2i", 0.2136, 0.3475, 0.8823], ["C", "2i", 0.25, 0.5137, 0.0864], ["C", "2i", 0.3953, 0.7599, 0.484], ["C", "2i", 0.4031, 0.676, 0.6363], ["O", "2i", 0.108, 0.1899, 0.4185], ["O", "2i", 0.2013, 0.9516, 0.9245], ["N", "2i", 0.2122, 0.5029, 0.8383], ["N", "2i", 0.2363, 0.6122, 0.9685], ["N", "2i", 0.2369, 0.349, 0.0395], ["N", "2i", 0.2374, 0.8051, 0.4249], ["N", "2i", 0.3004, 0.8854, 0.2929], ["N", "2i", 0.4477, 0.1908, 0.6083], ["N", "2i", 0.4881, 0.8877, 0.2735], ["H", "2i", -0.0154, 0.1799, 0.4772], ["H", "2i", 0.0851, 0.6326, 0.6789], ["H", "2i", 0.1466, 0.4491, 0.5979], ["H", "2i", 0.2094, 0.1768, 0.4972], ["H", "2i", 0.2009, 0.2409, 0.7975], ["H", "2i", 0.2182, 0.8393, 0.9482], ["H", "2i", 0.2679, 0.5618, 0.2092], ["H", "2i", 0.32, 1.0073, 0.8649], ["H", "2i", 0.4585, 0.776, 0.7319], ["H", "2i", 0.5122, 0.6014, 0.63]], "relaxed_in": "r²SCAN+rVV10", "before_relaxation": {"source": "a measured one from the Crystallography Open Database", "space_group": "P-1", "cell": {"a": 7.043, "b": 8.286, "c": 8.512, "alpha": 91.35, "beta": 91.46, "gamma": 105.27}, "sites": [["Na", "2i", 0.1378, 0.0837, 0.1696], ["C", "2i", 0.2029, 0.5672, 0.6809], ["C", "2i", 0.2182, 0.3541, 0.8852], ["C", "2i", 0.2487, 0.5122, 0.0849], ["C", "2i", 0.3941, 0.7591, 0.4813], ["C", "2i", 0.4015, 0.6742, 0.6342], ["O", "2i", 0.1083, 0.1883, 0.4186], ["O", "2i", 0.1957, 0.9528, 0.9249], ["N", "2i", 0.2161, 0.5063, 0.8397], ["N", "2i", 0.2363, 0.6116, 0.9676], ["N", "2i", 0.2381, 0.3515, 0.0404], ["N", "2i", 0.2393, 0.805, 0.4238], ["N", "2i", 0.3033, 0.887, 0.2919], ["N", "2i", 0.4503, 0.1925, 0.6089], ["N", "2i", 0.4873, 0.8883, 0.2727], ["H", "2i", 0.003, 0.178, 0.467], ["H", "2i", 0.105, 0.629, 0.682], ["H", "2i", 0.156, 0.472, 0.614], ["H", "2i", 0.193, 0.175, 0.483], ["H", "2i", 0.206, 0.264, 0.812], ["H", "2i", 0.211, 0.862, 0.943], ["H", "2i", 0.267, 0.555, 0.192], ["H", "2i", 0.295, 0.998, 0.877], ["H", "2i", 0.448, 0.762, 0.717], ["H", "2i", 0.495, 0.61, 0.631]]}}, "notes_on_the_results": {"notes": ["DFT reaches this structure both by itself and after a learned potential has taken the relaxation's first steps. No distortion of lower symmetry was looked for, except any that an order of spins or orbitals brings, so the crystal may be unstable against one.", "Its volume ends 5% smaller than in the measured structure from which it began. The calculation leaves out thermal and zero-point expansion.", "Through its 3 O and 2 N, Na shares an edge with 1 Na. That count leaves out C.", "The strongest bonds, judged by their lengths, form chains, and the shortest contact between those is N–H at 1.80 Å. Between atoms other than H it is O–N at 2.78 Å.", "The relaxed crystal is itself among the listed phases, and the Materials Project or the COD lists a sample in its space group.", "No moments survive from a start with parallel spins.", "The band gap is indirect, from the zone-boundary point k = (0, 0, 0.5) to the zone-boundary point k = (0.5, −0.5, 0). The least direct gap lies at a point near k = (0.04, 0.33, −0.4). Here k is in the reciprocal axes of the conventional cell."]}, "run_times": {"relaxation_and_ground_state": ["The learned potential PET-MAD, first guess at the structure, which DFT may not use (50 atoms): 36 s on 4 vCPUs (Intel Xeon).", "r²SCAN+rVV10 single point, 2 runs (50 atoms, 24 k-points, spin-polarised): 15 s each on 16 vCPUs (AMD EPYC).", "r²SCAN+rVV10 relaxation, 4 runs (50 atoms): from 12 s (24 k-points, 2 steps) to 38 s (24 k-points, 16 steps) on 16 vCPUs (AMD EPYC), summing to 99 s.", "r²SCAN+rVV10 single point with band energies, 3 runs (50 atoms, 24 k-points): from 14 s (bands at 45 k-points) to 29 s (bands at 82 k-points) on 16 vCPUs (AMD EPYC), summing to 72 s.", "Together these used 56 vCPU-minutes."]}}